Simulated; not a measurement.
{"material": "CoAl(110) on TaN-ended TaN(0001) (ε-TaN structure)", "family": "metal films on conducting carbides and nitrides", "design": {"metal": "CoAl(110)", "substrate": "epsilon-TaN(0001):TaN"}, "interface": "CoAl(110) on TaN-ended TaN(0001) (ε-TaN structure)", "metal_structure": "caesium chloride", "model": "A clean film on a clean face, at 0 K. It is strained to a common cell with at least six of its atoms to a layer, and never to a smaller one or a multiple of that, even where the two lattices match, so it usually meets the face at many different sites. The work of adhesion is the work to part them, or twice the metal's surface energy if that is less. The contact angle follows from it by the Young–Dupré equation.", "method": "r²SCAN+rVV10 with PAW at 450 eV, in the DFT code. The learned potential PET-MAD searched for the face's reconstruction and the film's placing, and DFT relaxed the lowest that it found, with the ceramic's lower half held and the film's outer layers rigid. There is no dipole correction. Each material's crystal and surface energy, and an insulator's band edges, were calculated once beforehand, and aren't among this design's timed runs.", "check_against_measurements": {"summary": "The work of adhesion was compared with published wetting, mostly read at second hand (Samsonov 1980, Xiao 1996, Nicholas 1998, Frage 2002, and others). Nearly all is of liquid drops, whose works were divided by 0.78, the median ratio of the liquids' measured tensions to the calculated surface energies. Only six pairs on these crystals were scored, too few for a verdict. Changes between Ag, Cu, Co and Ni on TiN were 0.89 J/m² off, against 1.68 for predicting none. The one change of substrate was 2.7 J/m² off, against a single doubtful angle for Co on ZrN, so the least change is supported only for a change of metal. On TiN and TiC, Ag, Cu, Co and Sn came out 0.5 to 1.2 J/m² too high. Pairs that reacted in the laboratory or were disputed were left out, though some are allowed here, such as Co on TiC. The angle was not scored, and the height is unchecked. Those six are all on the rock salt structure. Two that were found later, Cu on Mo₂C and Ag on Ti₂SnC, were missed by 0.1 and 0.2 J/m². The second was calculated to wet fully, so its value is just twice silver's surface energy. The other structures are unchecked, as are films of Sb, Bi and compounds.", "properties": {"work of adhesion": {"bar": "missed, with an error in a change of 1.30 J/m² where at most 0.45 was allowed, on 4 independent changes where 8 were needed", "least_change_taken_as_resolved": "1.5 J/m²"}}}, "warnings": ["This face's ending names its highest atoms, or an ionic crystal's highest cation, which needn't make up its whole outer plane.", "The film is perfectly ordered, and none of its elements is let gather at a face. Its contact angle is only formal."], "work_of_adhesion_J_per_m2": 2.68, "work_to_part_J_per_m2": 2.68, "work_to_part_before_sides_relax_J_per_m2": 3.82, "work_to_part_by_PET_MAD_J_per_m2": 2.09, "given_back_as_sides_relax_J_per_m2": {"film": 0.54, "ceramic": 0.6}, "contact_angle_degrees": 90, "metal_surface_energy_J_per_m2": 2.67, "ceramic_surface_energy_mean_of_both_faces_J_per_m2": 3.96, "first_layer_above_highest_ceramic_atom_angstrom": 1.81, "first_layer_to_nearest_ceramic_atom": {"Al–Ta": {"least_angstrom": 2.52, "mean_angstrom": 2.9, "film_atoms": 10, "film_atoms_near_the_least": 4, "near_means_within_angstrom": 0.35}, "Al–N": {"least_angstrom": 1.93, "mean_angstrom": 2.19, "film_atoms": 10, "film_atoms_near_the_least": 7, "near_means_within_angstrom": 0.35}, "Co–Ta": {"least_angstrom": 2.33, "mean_angstrom": 2.81, "film_atoms": 10, "film_atoms_near_the_least": 3, "near_means_within_angstrom": 0.35}, "Co–N": {"least_angstrom": 1.9, "mean_angstrom": 2.21, "film_atoms": 10, "film_atoms_near_the_least": 8, "near_means_within_angstrom": 0.35}}, "in_the_top_angstrom_of_a_cell_of_the_bare_face": "1 Ta and 3 N", "area_angstrom2": 116.6, "film_principal_strains": [0.0673, -0.0271], "angle_as_laid_between_film_shortest_in_plane_bond_and_face_shortest_repeat_degrees": 0.0, "k_mesh": [5, 1, 1], "crystals": ["TaN is indexed in P-62m, with a = 5.189 Å, c = 2.904 Å, as DFT relaxed it. It started from the Crystallography Open Database's entry 2106407, which PET-MAD relaxed first.", "CoAl is indexed in Pm-3m, with a = 2.818 Å, as DFT relaxed it. It started from the Materials Project's entry mp-284, which PET-MAD relaxed first."], "structure_relaxed_by_PET_MAD": {"cell_angstrom": [[5.189, 0.0, 0.0], [2.594, 22.469, 0.0], [0.0, 0.0, 26.12]], "elements": ["Ta", "Ta", "Ta", "Ta", "Ta", "N", "N", "N", "N", "N", "N", "N", "N", "N", "N", "N", "N", "N", "N", "N", "Ta", "Ta", "Ta", "Ta", "Ta", "Ta", "Ta", "Ta", "Ta", "Ta", "Ta", "Ta", "Ta", "Ta", "Ta", "N", "N", "N", "N", "N", "N", "N", "N", "N", "N", "N", "N", "N", "N", "N", "Ta", "Ta", "Ta", "Ta", "Ta", "Ta", "Ta", "Ta", "Ta", "Ta", "Ta", "Ta", "Ta", "Ta", "Ta", "N", "N", "N", "N", "N", "N", "N", "N", "N", "N", "N", "N", "N", "N", "N", "Ta", "Ta", "Ta", "Ta", "Ta", "Ta", "Ta", "Ta", "Ta", "Ta", "Al", "Al", "Al", "Al", "Al", "Al", "Al", "Al", "Al", "Al", "Co", "Co", "Co", "Co", "Co", "Co", "Co", "Co", "Co", "Co", "Al", "Al", "Al", "Al", "Al", "Al", "Al", "Al", "Al", "Al", "Co", "Co", "Co", "Co", "Co", "Co", "Co", "Co", "Co", "Co", "Al", "Al", "Al", "Al", "Al", "Al", "Al", "Al", "Al", "Al", "Co", "Co", "Co", "Co", "Co", "Co", "Co", "Co", "Co", "Co", "Al", "Al", "Al", "Al", "Al", "Al", "Al", "Al", "Al", "Al", "Co", "Co", "Co", "Co", "Co", "Co", "Co", "Co", "Co", "Co"], "positions_angstrom": [[2.618, 13.435, 12.603], [5.19, 18.029, 12.596], [5.187, 0.064, 12.693], [2.448, 4.356, 12.696], [5.21, 9.032, 12.574], [4.612, 13.501, 12.692], [7.166, 18.017, 12.741], [2.012, -0.035, 12.617], [4.445, 4.513, 12.637], [2.061, 8.947, 12.721], [4.175, 10.753, 12.599], [6.818, 15.198, 12.773], [4.224, 19.744, 12.676], [4.056, 1.761, 12.703], [1.681, 6.184, 12.651], [1.59, 11.707, 12.67], [4.187, 16.262, 12.825], [6.849, 20.776, 12.612], [1.413, 2.615, 12.634], [4.27, 7.281, 12.665], [2.585, 10.468, 11.312], [5.199, 14.996, 11.349], [2.622, 19.472, 11.322], [2.546, 1.478, 11.295], [5.206, 5.99, 11.332], [5.206, 12.007, 11.31], [2.601, 16.484, 11.372], [5.21, 20.97, 11.296], [5.086, 2.992, 11.313], [2.632, 7.49, 11.326], [2.599, 13.491, 9.79], [5.201, 17.964, 9.785], [-0.008, 0.014, 9.758], [2.567, 4.475, 9.76], [5.2, 8.992, 9.771], [4.628, 13.501, 9.818], [7.227, 17.969, 9.826], [2.01, -0.014, 9.796], [4.583, 4.509, 9.814], [2.038, 8.981, 9.803], [4.18, 10.745, 9.804], [6.778, 15.244, 9.836], [4.193, 19.717, 9.803], [4.148, 1.754, 9.797], [1.597, 6.235, 9.819], [1.583, 11.731, 9.802], [4.175, 16.223, 9.829], [6.792, 20.726, 9.806], [1.546, 2.732, 9.803], [4.194, 7.235, 9.812], [2.594, 10.486, 8.369], [5.189, 14.979, 8.369], [2.594, 19.473, 8.369], [2.594, 1.498, 8.369], [5.189, 5.992, 8.369], [5.189, 11.984, 8.369], [2.594, 16.477, 8.369], [5.189, 20.971, 8.369], [5.189, 2.996, 8.369], [2.594, 7.49, 8.369], [2.594, 13.482, 6.877], [5.189, 17.976, 6.877], [5.189, 0.001, 6.877], [2.594, 4.494, 6.877], [5.189, 8.988, 6.877], [4.623, 13.482, 6.921], [7.217, 17.976, 6.921], [2.028, 0.001, 6.921], [4.623, 4.495, 6.921], [2.028, 8.988, 6.921], [4.174, 10.745, 6.923], [6.769, 15.239, 6.923], [4.174, 19.732, 6.923], [4.174, 1.757, 6.923], [1.58, 6.251, 6.923], [1.58, 11.725, 6.92], [4.174, 16.219, 6.92], [6.768, 20.713, 6.92], [1.58, 2.737, 6.92], [4.174, 7.231, 6.92], [2.595, 10.487, 5.5], [5.19, 14.981, 5.5], [2.595, 19.475, 5.5], [2.595, 1.499, 5.5], [5.19, 5.993, 5.5], [5.187, 11.984, 5.5], [2.592, 16.478, 5.5], [5.187, 20.972, 5.5], [5.187, 2.997, 5.5], [2.592, 7.49, 5.5], [6.235, 2.261, 14.521], [10.337, 22.399, 14.505], [7.432, 6.719, 14.471], [9.677, 4.465, 14.586], [5.802, 9.006, 15.001], [7.255, 13.425, 15.04], [9.17, 11.142, 14.484], [8.76, 17.871, 14.805], [10.657, 15.641, 14.322], [7.023, 20.234, 14.484], [7.036, 4.445, 14.984], [8.897, 2.108, 14.639], [8.2, 8.984, 14.641], [4.767, 6.97, 14.499], [6.551, 11.272, 14.584], [8.014, 15.61, 14.427], [9.757, 13.424, 14.647], [9.599, 20.027, 14.611], [6.357, 17.892, 14.714], [7.839, 22.496, 14.959], [7.86, 3.263, 16.697], [4.32, 1.113, 16.737], [9.213, 7.836, 16.637], [5.835, 5.637, 16.649], [7.464, 10.106, 16.646], [8.999, 14.592, 16.633], [5.586, 12.313, 16.642], [10.587, 19.05, 16.636], [7.206, 16.778, 16.646], [8.825, 21.25, 16.662], [5.215, 3.33, 16.626], [6.978, 1.073, 16.625], [6.698, 7.802, 16.696], [8.528, 5.592, 16.61], [9.985, 10.112, 16.697], [6.325, 14.614, 16.673], [8.279, 12.297, 16.718], [7.956, 19.059, 16.667], [9.827, 16.782, 16.609], [11.344, 21.294, 16.595], [6.038, 2.208, 18.627], [10.449, 22.43, 18.627], [7.595, 6.702, 18.627], [9.411, 4.455, 18.627], [5.779, 8.949, 18.627], [7.335, 13.442, 18.627], [9.151, 11.196, 18.627], [8.892, 17.936, 18.627], [10.708, 15.689, 18.627], [7.076, 20.183, 18.627], [6.816, 4.455, 18.627], [8.632, 2.208, 18.627], [8.373, 8.949, 18.627], [5.0, 6.702, 18.627], [6.557, 11.196, 18.627], [8.114, 15.689, 18.627], [9.93, 13.442, 18.627], [9.67, 20.183, 18.627], [6.298, 17.936, 18.627], [7.854, 22.43, 18.627], [7.724, 3.331, 20.62], [4.352, 1.084, 20.62], [9.281, 7.825, 20.62], [5.908, 5.578, 20.62], [7.465, 10.072, 20.62], [9.022, 14.566, 20.62], [5.649, 12.319, 20.62], [10.578, 19.06, 20.62], [7.206, 16.813, 20.62], [8.762, 21.307, 20.62], [5.13, 3.331, 20.62], [6.946, 1.084, 20.62], [6.687, 7.825, 20.62], [8.503, 5.578, 20.62], [10.06, 10.072, 20.62], [6.427, 14.566, 20.62], [8.243, 12.319, 20.62], [7.984, 19.06, 20.62], [9.8, 16.813, 20.62], [11.357, 21.307, 20.62]]}, "structure_relaxed_by_DFT": {"cell_angstrom": [[5.189, 0.0, 0.0], [2.594, 22.469, 0.0], [0.0, 0.0, 26.12]], "elements": ["Ta", "Ta", "Ta", "Ta", "Ta", "N", "N", "N", "N", "N", "N", "N", "N", "N", "N", "N", "N", "N", "N", "N", "Ta", "Ta", "Ta", "Ta", "Ta", "Ta", "Ta", "Ta", "Ta", "Ta", "Ta", "Ta", "Ta", "Ta", "Ta", "N", "N", "N", "N", "N", "N", "N", "N", "N", "N", "N", "N", "N", "N", "N", "Ta", "Ta", "Ta", "Ta", "Ta", "Ta", "Ta", "Ta", "Ta", "Ta", "Ta", "Ta", "Ta", "Ta", "Ta", "N", "N", "N", "N", "N", "N", "N", "N", "N", "N", "N", "N", "N", "N", "N", "Ta", "Ta", "Ta", "Ta", "Ta", "Ta", "Ta", "Ta", "Ta", "Ta", "Al", "Al", "Al", "Al", "Al", "Al", "Al", "Al", "Al", "Al", "Co", "Co", "Co", "Co", "Co", "Co", "Co", "Co", "Co", "Co", "Al", "Al", "Al", "Al", "Al", "Al", "Al", "Al", "Al", "Al", "Co", "Co", "Co", "Co", "Co", "Co", "Co", "Co", "Co", "Co", "Al", "Al", "Al", "Al", "Al", "Al", "Al", "Al", "Al", "Al", "Co", "Co", "Co", "Co", "Co", "Co", "Co", "Co", "Co", "Co", "Al", "Al", "Al", "Al", "Al", "Al", "Al", "Al", "Al", "Al", "Co", "Co", "Co", "Co", "Co", "Co", "Co", "Co", "Co", "Co"], "positions_angstrom": [[2.597, 13.414, 12.548], [5.197, 18.054, 12.529], [5.182, 0.042, 12.606], [2.506, 4.38, 12.595], [5.213, 9.044, 12.501], [4.601, 13.501, 12.646], [7.165, 18.008, 12.703], [2.017, -0.014, 12.596], [4.515, 4.502, 12.63], [2.057, 8.946, 12.663], [4.16, 10.761, 12.58], [6.821, 15.196, 12.745], [4.192, 19.748, 12.636], [4.105, 1.773, 12.654], [1.665, 6.202, 12.652], [1.577, 11.684, 12.612], [4.199, 16.272, 12.8], [6.821, 20.743, 12.602], [1.471, 2.658, 12.609], [4.261, 7.285, 12.636], [2.586, 10.468, 11.297], [5.192, 14.997, 11.34], [2.607, 19.467, 11.313], [2.558, 1.479, 11.296], [5.216, 5.987, 11.337], [5.191, 12.012, 11.3], [2.601, 16.482, 11.362], [5.208, 20.972, 11.302], [5.125, 2.996, 11.307], [2.628, 7.481, 11.325], [2.594, 13.495, 9.773], [5.194, 17.969, 9.762], [-0.009, 0.006, 9.764], [2.572, 4.48, 9.76], [5.198, 8.985, 9.754], [4.632, 13.501, 9.814], [7.229, 17.965, 9.818], [2.025, -0.01, 9.796], [4.603, 4.505, 9.813], [2.043, 8.977, 9.803], [4.174, 10.754, 9.798], [6.771, 15.255, 9.833], [4.18, 19.735, 9.798], [4.153, 1.765, 9.803], [1.587, 6.248, 9.818], [1.581, 11.722, 9.799], [4.172, 16.216, 9.826], [6.777, 20.708, 9.805], [1.552, 2.72, 9.796], [4.189, 7.22, 9.814], [2.594, 10.486, 8.369], [5.189, 14.979, 8.369], [2.594, 19.473, 8.369], [2.594, 1.498, 8.369], [5.189, 5.992, 8.369], [5.189, 11.984, 8.369], [2.594, 16.477, 8.369], [5.189, 20.971, 8.369], [5.189, 2.996, 8.369], [2.594, 7.49, 8.369], [2.594, 13.482, 6.877], [5.189, 17.976, 6.877], [5.189, 0.001, 6.877], [2.594, 4.494, 6.877], [5.189, 8.988, 6.877], [4.623, 13.482, 6.921], [7.217, 17.976, 6.921], [2.028, 0.001, 6.921], [4.623, 4.495, 6.921], [2.028, 8.988, 6.921], [4.174, 10.745, 6.923], [6.769, 15.239, 6.923], [4.174, 19.732, 6.923], [4.174, 1.757, 6.923], [1.58, 6.251, 6.923], [1.58, 11.725, 6.92], [4.174, 16.219, 6.92], [6.768, 20.713, 6.92], [1.58, 2.737, 6.92], [4.174, 7.231, 6.92], [2.595, 10.487, 5.5], [5.19, 14.981, 5.5], [2.595, 19.475, 5.5], [2.595, 1.499, 5.5], [5.19, 5.993, 5.5], [5.187, 11.984, 5.5], [2.592, 16.478, 5.5], [5.187, 20.972, 5.5], [5.187, 2.997, 5.5], [2.592, 7.49, 5.5], [6.271, 2.253, 14.468], [10.339, 22.388, 14.469], [7.416, 6.724, 14.447], [9.667, 4.467, 14.563], [5.823, 9.027, 14.953], [7.294, 13.451, 15.021], [9.198, 11.166, 14.458], [8.788, 17.864, 14.774], [10.666, 15.652, 14.263], [7.052, 20.229, 14.46], [7.065, 4.435, 14.942], [8.929, 2.066, 14.579], [8.217, 8.998, 14.597], [4.749, 7.016, 14.452], [6.595, 11.307, 14.551], [8.029, 15.621, 14.412], [9.792, 13.434, 14.609], [9.606, 20.022, 14.569], [6.387, 17.879, 14.671], [7.856, 22.49, 14.933], [7.895, 3.264, 16.642], [4.346, 1.111, 16.702], [9.228, 7.854, 16.596], [5.85, 5.644, 16.582], [7.481, 10.114, 16.606], [9.03, 14.597, 16.59], [5.607, 12.327, 16.601], [10.607, 19.049, 16.587], [7.228, 16.79, 16.607], [8.842, 21.254, 16.619], [5.243, 3.327, 16.571], [7.005, 1.08, 16.58], [6.702, 7.812, 16.651], [8.538, 5.61, 16.562], [10.004, 10.122, 16.659], [6.346, 14.635, 16.64], [8.29, 12.303, 16.688], [7.976, 19.064, 16.626], [9.845, 16.786, 16.582], [11.35, 21.297, 16.553], [6.055, 2.215, 18.583], [10.466, 22.437, 18.583], [7.612, 6.709, 18.583], [9.428, 4.462, 18.583], [5.795, 8.956, 18.583], [7.352, 13.45, 18.583], [9.168, 11.203, 18.583], [8.909, 17.944, 18.583], [10.725, 15.697, 18.583], [7.093, 20.19, 18.583], [6.833, 4.462, 18.583], [8.649, 2.215, 18.583], [8.39, 8.956, 18.583], [5.017, 6.709, 18.583], [6.574, 11.203, 18.583], [8.13, 15.697, 18.583], [9.947, 13.45, 18.583], [9.687, 20.19, 18.583], [6.314, 17.944, 18.583], [7.871, 22.437, 18.583], [7.741, 3.339, 20.576], [4.368, 1.092, 20.576], [9.298, 7.832, 20.576], [5.925, 5.586, 20.576], [7.482, 10.079, 20.576], [9.038, 14.573, 20.576], [5.666, 12.326, 20.576], [10.595, 19.067, 20.576], [7.222, 16.82, 20.576], [8.779, 21.314, 20.576], [5.147, 3.339, 20.576], [6.963, 1.092, 20.576], [6.703, 7.832, 20.576], [8.52, 5.586, 20.576], [10.076, 10.079, 20.576], [6.444, 14.573, 20.576], [8.26, 12.326, 20.576], [8.001, 19.067, 20.576], [9.817, 16.82, 20.576], [11.374, 21.314, 20.576]]}, "notes_on_the_results": {"warnings": ["The ceramic's top, from which the height is taken, is at its highest N, and 0.23 Å above the bare face's. Of the atoms in its outer 1 Å, 3 of 15 N have risen by 0.14 to 0.23 Å. The rest have kept their heights within 0.1 Å."]}, "run_times": ["search of a film's placings with PET-MAD (170 atoms): 216 s on 16 vCPUs (AMD EPYC).", "r²SCAN+rVV10 relaxation of a slab, 5 runs (80 to 170 atoms): 71 to 502 s each on 16 vCPUs (AMD EPYC)."]}